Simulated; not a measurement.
{"formula": "Ba2MnWO6", "space_group": "Fm-3m", "property": "Raman spectrum", "method": {"name": "harmonic modes at Γ, from force constants by displacements in r²SCAN+U, and Raman tensors by perturbation theory in PBEsol, with Placzek's formula for a powder's areas at 532 nm and 300 K, off resonance", "program": "The DFT code, with our own scripts for the modes, their symmetries and their areas", "known_error": "In our tests on 11 magnets with a gap, ten of them with a U, half of 62 measured Raman lines were met within 1.2%, and nine in ten within 3.8%."}, "notes": ["Strongest means of largest area. Widths aren't calculated, and a narrow line may stand taller.", "At third order the DFT code takes a magnet only in a GGA without a U, whose gap is usually far too narrow, and the response may then be several times too large. So the lines' areas, the permittivity and any longitudinal frequency are unsettled, and nothing that rests on them counts as a value.", "Only a few kinds of bond are examined in naming a mode's motion, so it may also stretch others.", "The magnetic order has less symmetry than the atoms, and the modes are averaged over its domains, so any splitting that it causes is left out.", "Scattering by magnons is left out.", "The values leave out spin–orbit coupling.", "The remaining notes are on the crystal's structure and ground state.", "In our tests on oxides of divalent Mn or Ni, the gap in r²SCAN with a U was mostly too narrow, by up to 1.8 eV.", "r²SCAN+U can choose the wrong magnetic order, or give one to a crystal that really has none."], "caution": "Some of these results are doubtful; see the notes after them.", "values": {"lines_allowed_by_symmetry": 4, "strongest_line_cm-1": null, "strongest_line_percent_of_area": null, "strongest_line_efficiency_1e-9_per_cm_per_sr": null, "total_efficiency_1e-9_per_cm_per_sr": null, "lines": [{"frequency_cm-1": 111, "symmetry": "T2g", "area_percent_of_strongest": null, "kinetic_energy_and_motion": "Ba 100%"}, {"frequency_cm-1": 419, "symmetry": "T2g", "area_percent_of_strongest": null, "kinetic_energy_and_motion": "O 100%; bends WO₆ groups"}, {"frequency_cm-1": 556, "symmetry": "Eg", "area_percent_of_strongest": null, "kinetic_energy_and_motion": "O 100%; stretches W–O antisymmetrically"}, {"frequency_cm-1": 815, "symmetry": "A1g", "area_percent_of_strongest": null, "kinetic_energy_and_motion": "O 100%; stretches W–O symmetrically"}], "optical_modes_by_where_symmetry_allows_them": {"Raman": "A1g + Eg + 2T2g", "infrared": "4T1u", "neither Raman nor infrared": "T1g + T2u"}, "mean_electronic_permittivity_in_PBEsol": null}, "structure": {"cell": {"a": 8.223}, "sites": [["Ba", "8c", 0.25, 0.25, 0.25], ["Mn", "4a", 0, 0, 0], ["W", "4b", 0.5, 0.5, 0.5], ["O", "24e", 0.2656, 0, 0]], "relaxed_in": "r²SCAN+U (U = 1.7 eV on Mn and 3 eV on W)", "starting_structure": "a calculated one from the Materials Project"}, "measured": ["The measured highest zone-centre phonon that isn't an LO mode is 810 cm⁻¹ (quoted by Andrews et al., Dalton Transactions, 2015).", "A measured frequency includes anharmonicity, which a harmonic one leaves out, and a mode that the measurement doesn't see can lie higher."], "ground_state": {"method": "r²SCAN+U", "program": "dft", "energy_above_hull_meV_per_atom": 0, "magnetic_order": "antiferromagnetic"}, "notes_on_the_results": {"notes": ["By the unsettled areas, the line of largest area, at 815 cm⁻¹ and of symmetry A1g, has an efficiency of 3347 × 10⁻⁹ per cm and steradian, and 81% of the area of all the lines. Together, they have 4152 × 10⁻⁹ per cm and steradian.", "In the vibration at 815 cm⁻¹, with the largest move of an atom taken as 0.1 Å, the first-order changes of length include +0.10 Å for W–O (1.93 Å long) and −0.10 Å for Mn–O (2.18 Å long).", "With a least direct gap of only 1.07 eV in PBEsol, the Raman strengths are rough, and in our test a gap of 1.2 eV gave ZnO the wrong strongest line. They grow fast as a gap narrows, so any error in the gap shows in them, and a laser of 2.33 eV that is near the real gap, or above it, gives other strengths, by resonance.", "A separate calculation of its harmonic spectrum, by frozen waves, found no imaginary mode at its own wavevectors."]}, "run_times": {"this_property": ["r²SCAN+U finite-difference Γ-point phonons with their ground state (20 atoms, 64 k-points, spin-polarised): 3.0 min on 16 vCPUs (AMD EPYC).", "PBEsol single point, 3 runs (20 atoms, spin-polarised): from 10 s (32 k-points) to 24 s (196 k-points) on 4 vCPUs (AMD EPYC), summing to 46 s.", "PBEsol DFPT Raman tensors and χ⁽²⁾ with their ground state (20 atoms, 4×4×4 k-mesh, 144-point k-mesh for the field's response in a reduced basis, spin-polarised): 38 min on 16 vCPUs (AMD EPYC).", "PBEsol single point with band energies, 2 runs (20 atoms, 196 k-points, spin-polarised): 13 s (bands at 31 k-points) and 16 s (bands at 40 k-points) on 16 vCPUs (AMD EPYC).", "Together these used 11 vCPU-hours."]}}